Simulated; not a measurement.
{"formula": "Pd7AgGa2", "space_group": "I4/mmm", "property": "Bader charges", "method": {"name": "r²SCAN, with Bader's analysis of the density", "program": "our DFT code", "known_error": "In our tests on over 100 crystals, our DFT code's and VASP's mean charges of an element differed by 0.01 e in the median, and by about 0.3 e at most, in perchlorates, where our DFT code's match a calculation with all the electrons."}, "notes": ["Sites are numbered by element in the order of the structure's list, and are given only where an element's atoms differ by 0.05 e or more.", "A Bader charge is not an oxidation state: in a salt it's usually smaller, and in an alloy it also counts how the atoms share the space.", "Our own script averages the atoms' charges, and gives any maximum of the density on a bond between two like atoms of a non-metal or metalloid to those atoms.", "Electrons between the atoms, as in an electride, count as an atom's unless the density has a maximum there."], "structure": {"cell": {"a": 4.068, "c": 19.34}, "sites": [["Pd", "2a", 0, 0, 0], ["Pd", "4d", 0, 0.5, 0.25], ["Pd", "8g", 0, 0.5, 0.1001], ["Ag", "2b", 0, 0, 0.5], ["Ga", "4e", 0, 0, 0.1738]], "relaxed_in": "r²SCAN", "starting_structure": "a calculated one from the Alexandria database"}, "values": {"mean_charges_e": {"Pd": -0.22, "Ag": 0.15, "Ga": 0.68}, "charges_of_unlike_sites_e": {"Pd1": -0.13, "Pd2": -0.29, "Pd3": -0.2}, "mean_basin_volumes_Å3": {"Pd": 17.4, "Ag": 15.5, "Ga": 11.2}}, "ground_state": {"method": "r²SCAN", "program": "our DFT code", "energy_above_hull_meV_per_atom": 82, "magnetic_order": "none"}, "run_times": {"this_property": ["Our DFT code, r²SCAN single point with Bader charges (10 atoms, 576 k-points): 43 s on 4 vCPUs (Intel Xeon)."]}}